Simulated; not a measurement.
{"formula": "HfMnSi", "space_group": "P4/nmm", "property": "Bader charges", "method": {"name": "r²SCAN, with Bader's analysis of the density", "program": "our DFT code", "known_error": "In our tests on over 100 crystals, our DFT code's and VASP's mean charges of an element differed by 0.01 e in the median, and by about 0.3 e at most, in perchlorates, where our DFT code's match a calculation with all the electrons."}, "notes": ["A Bader charge is not an oxidation state: in a salt it's usually smaller, and in an alloy it also counts how the atoms share the space.", "Our own script averages the atoms' charges, and gives any maximum of the density on a bond between two like atoms of a non-metal or metalloid to those atoms.", "Electrons between the atoms, as in an electride, count as an atom's unless the density has a maximum there.", "The values leave out spin–orbit coupling.", "The remaining notes are on the crystal's structure and ground state.", "r²SCAN can give a metal moments that are too large, or that the real one lacks, and can choose the wrong order."], "caution": "The crystal's structure or ground state is in some doubt; see the notes after the results.", "structure": {"origin_choice": 2, "cell": {"a": 3.701, "c": 6.762}, "sites": [["Hf", "2c", 0.25, 0.25, 0.3468], ["Mn", "2a", 0.75, 0.25, 0], ["Si", "2c", 0.25, 0.25, 0.7605]], "relaxed_in": "r²SCAN", "starting_structure": "a calculated one from the Alexandria database"}, "values": {"mean_charges_e": {"Hf": 1.42, "Mn": 0.1, "Si": -1.52}, "mean_basin_volumes_Å3": {"Hf": 14.7, "Mn": 12.2, "Si": 19.5}}, "ground_state": {"method": "r²SCAN", "program": "our DFT code", "energy_above_hull_meV_per_atom": 40, "magnetic_order": "antiferromagnetic"}, "notes_on_the_results": {"notes": ["The remaining notes are on the crystal's structure and ground state.", "The crystal lies 40 meV per atom above another structure of this formula, one from the Materials Project in space group Pnma."]}, "run_times": {"this_property": ["Our DFT code, r²SCAN single point with Bader charges (12 atoms, 484 k-points, spin-polarised): 21 s on 16 vCPUs (Intel Xeon)."]}}